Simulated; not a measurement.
{"formula": "CsNpO2(CO3)", "space_group": "P6_3/mmc", "property": "magnetic ground state among collinear orders", "method": {"name": "r²SCAN+U (U = 1 eV on Np)", "program": "dft", "known_error": "Our tests don't give its error for the magnetic order of a compound of Np or Pu, and it can choose the wrong order, or give one to a crystal that really has none."}, "notes": ["The moments are spins alone, and a site's is that within a sphere whose radius is about 0.4 of its atom's shortest bond.", "A label such as O1 counts that element's sites, in the structure's order.", "The values with spin–orbit coupling rest on a further run, with no atom moved and the spins started along c. All the others leave it out. A small change in an actinide's spin doesn't show that the coupling matters little.", "The moments on neptunium are the spins alone, without the orbital moment, which opposes the spin and is usually as large or larger. The real moments on neptunium, and their order, may be quite different, or they may vanish."], "caution": "Some of these results are doubtful; see the notes after them.", "structure": {"cell": {"a": 5.136, "c": 12.129}, "sites": [["Cs", "2a", 0, 0, 0], ["Np", "2c", "1/3", "2/3", 0.25], ["C", "2d", "1/3", "2/3", 0.75], ["O", "4f", "1/3", "2/3", 0.0999], ["O", "6h", 0.811, 0.622, 0.25]], "relaxed_in": "r²SCAN+U (U = 1 eV on Np)", "starting_structure": "a guess, made by putting other elements into another crystal's structure, and relaxing or resizing it with learned potentials"}, "values": {"magnetic_order": "ferromagnetic", "kind_of_order_is_decided_in_this_method": false, "net_moment_μB_per_formula_unit": 2.0, "magnetisation_T": 0.17, "site_moments_μB": {"Np": 1.56, "O1": -0.08}, "with_spin_orbit": {"sizes_of_spin_moments_μB": {"Np": 1.5}, "net_spin_moment_μB_per_formula_unit": 1.94}, "without_it_on_the_same_k_points": {"sizes_of_spin_moments_μB": {"Np": 1.56}, "net_spin_moment_μB_per_formula_unit": 2.0}, "list_of_orders": [{"order": "spins opposed in 2/3 of the Np–Np pairs at 5.14 Å, 3/4 at 6.74 Å and none at 6.77 Å", "energy_meV_per_magnetic_atom": -0.2}, {"order": "spins opposed in 2/3 of the Np–Np pairs at 5.14 Å, 1/4 at 6.74 Å and all at 6.77 Å", "energy_meV_per_magnetic_atom": -0.2}, {"order": "spins opposed in 2/3 of the Np–Np pairs at 5.14 Å, 1/4 at 6.74 Å and half at 6.77 Å", "energy_meV_per_magnetic_atom": -0.1}, {"order": "spins opposed in 2/3 of the Np–Np pairs at 5.14 Å, 3/4 at 6.74 Å and half at 6.77 Å", "energy_meV_per_magnetic_atom": -0.1}, {"order": "parallel spins", "energy_meV_per_magnetic_atom": 0}]}, "ground_state": {"method": "r²SCAN+U", "program": "dft", "energy_above_hull_meV_per_atom": 0}, "notes_on_the_results": {"notes": ["By their coarse meshes of k-points, the list's energies can be several meV off.", "The lowest orders that were compared lie within 1 meV per magnetic atom of each other, so in this method the crystal would order only below about 10 K, if at all, unless other pairs of spins couple more strongly.", "The magnetic order is undecided, since the lowest states are too close to rank with confidence. One of them has opposed spins and no net moment, and the values are for another.", "This is the lowest state found from 11 collinear starts. The list's distances and energies, per Np, are from rougher runs with fewer k-points, on the structure relaxed from parallel spins. The differences below zero are too small for those runs to tell, and the lowest had no final run. In the rougher runs, an opposed order at −0.1 meV per Np has a gap in r²SCAN+U that is 0.15 eV wider than parallel spins'. The list leaves out further states, from 0.0 up.", "An order of the f orbitals strains the crystal by up to 0.4% and shifts atoms by up to 0.03 Å, which is averaged out in the structure that is given.", "The electrons with a U may settle in several states, and this is the lowest that a search found in this cell. The orbitals with a U have less symmetry than the starting structure, and the atoms were free to follow. A run that starts from free atoms' orbitals, with high parallel spins, ends instead in another insulating state. That lies 64 meV per atom above the lowest state that a search of the orbitals finds, with both on a starting guess that a learned potential had relaxed and DFT hadn't."]}}